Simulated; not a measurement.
{"formula": "MgRhGa", "space_group": "P-62m", "property": "relaxed structure and formation energy", "method": {"name": "r²SCAN", "program": "dft", "known_error": "On alloys and other crystals with few anions or none in our tests, it missed measured formation enthalpies by 0.05 eV per atom and volumes by 1.5% on average. Its competing phases and elements may have used any of our builds. Put on one zero, their energies agreed within 0.13 meV per atom in nine of ten, but about one magnetic run in fifty ended in another state."}, "notes": ["A learned potential took the relaxation's first steps, and DFT finished it. No distortion of lower symmetry was looked for, except any that an order of spins or orbitals brings, so the crystal may be unstable against one.", "The hull is built from a list of measured and predicted phases of these elements, in the same method. Most of those were relaxed by a learned potential and then loosely by DFT, which in a few left the potential's cell as it was.", "In our tests the cohesive energies of 22 transition metals missed by 0.4 eV per atom on average, and a compound carries its elements' errors in proportion.", "The states at the Fermi level are averaged over about 0.1 eV.", "A label such as Rh1 counts that element's sites, in the structure's order.", "The formation energy is relative to hcp Mg, fcc Rh and α-Ga.", "Our list of phases has no other structure of this formula, so none was compared."], "values": {"formation_energy_eV_per_atom": -0.533, "energy_above_hull_meV_per_atom": 78, "cohesive_energy_eV_per_atom": 3.86, "band_gap_eV": 0.0, "states_at_fermi_level_per_eV_per_atom": 0.35, "unenhanced_sommerfeld_coefficient_mJ_per_K2_per_mol_of_atoms": 0.84, "density_g_per_cm3": 6.74, "volume_Å3_per_atom": 16.17, "magnetic_order": "none", "dimensions_of_bonding": 3, "is_polar": false, "nearest_neighbours_Å": {"Rh–Ga": 2.47, "Mg–Rh": 2.73}, "neighbours": {"Mg": "5 Rh (1 at 2.73 and 4 at 2.80 Å), 6 Ga (2 at 2.93 and 4 at 3.13 Å) and 4 Mg at 3.32 Å", "Rh1": "6 Ga at 2.58 Å and 3 Mg at 2.73 Å", "Rh2": "3 Ga at 2.47 Å and 6 Mg at 2.80 Å", "Ga": "4 Rh (2 at 2.47 and 2 at 2.58 Å), 2 Ga at 2.75 Å and 6 Mg (2 at 2.93 and 4 at 3.13 Å)"}, "shortest_distances_of_other_pairs_Å": {"Rh–Rh": 3.71}, "lowest_mixture_of_other_formulas": [{"formula": "Mg3Rh2Ga2", "space_group": "R-3m", "share_of_atoms": 0.583, "formation_energy_eV_per_atom": -0.551, "structure_is_by_analogy": true}, {"formula": "MgRh3Ga2", "space_group": "P-3m1", "share_of_atoms": 0.25, "formation_energy_eV_per_atom": -0.778, "structure_is_by_analogy": true}, {"formula": "MgRhGa2", "space_group": "P2_1/c", "share_of_atoms": 0.167, "formation_energy_eV_per_atom": -0.572, "structure_is_by_analogy": true}], "energy_above_that_mixture_meV_per_atom": 78}, "structure": {"cell": {"a": 6.426, "c": 4.07}, "sites": [["Mg", "3f", 0.4251, 0, 0], ["Rh", "1a", 0, 0, 0], ["Rh", "2d", "1/3", "2/3", 0.5], ["Ga", "3g", 0.7529, 0, 0.5]], "relaxed_in": "r²SCAN", "before_relaxation": {"source": "a calculated one from the Alexandria database", "space_group": "P-62m", "cell": {"a": 6.523, "c": 4.064}, "sites": [["Mg", "3f", 0.4235, 0, 0], ["Rh", "1a", 0, 0, 0], ["Rh", "2d", "1/3", "2/3", 0.5], ["Ga", "3g", 0.7513, 0, 0.5]]}}, "notes_on_the_results": {"notes": ["No lower state came from starting with parallel or opposed spins."]}, "run_times": {"relaxation_and_ground_state": ["The learned potential PET-MAD, first guess at the structure, which DFT may not use (9 atoms): 13 s on 4 vCPUs (AMD EPYC).", "r²SCAN single point, 8 runs (9 atoms): from 15 s (324 k-points, light settings) to 29 s (768 k-points) on 4 vCPUs (Intel Xeon), summing to 3.1 min.", "r²SCAN single point, 4 runs (18 atoms, spin-polarised, light settings): from 19 s to 43 s (both of those: 180 k-points) on 16 vCPUs (Intel Xeon), summing to 1.9 min.", "r²SCAN relaxation (9 atoms, 360 k-points, 9 steps): 54 s on 4 vCPUs (Intel Xeon).", "r²SCAN single point with band energies (9 atoms, 360 k-points, bands at 134 k-points): 46 s on 4 vCPUs (Intel Xeon).", "Together these used 50 vCPU-minutes."]}}